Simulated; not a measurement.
{"material": "amorphous Ti₆₆W₂₂Nb₁₂ oxide", "nominal_atomic_percent": {"Nb": 3.66, "O": 69.51, "Ti": 20.12, "W": 6.71}, "how_its_cells_were_made": "The learned potential PET-MAD-S 1.6 cooled 6 melts of about 100 atoms (starting temperature 2700 to 3100 K) at 59 to 68 K/ps, with its pressure corrected to DFT's, to 45% of their starting temperature, and then to 300 K in a few ps. VASP, in r²SCAN+rVV10 without spin, then relaxed each glass's atoms and volume at 0 K. Springs kept the hot anions from pairing. So fast a quench leaves more disorder than a real glass has, and the composition may really crystallise or unmix.", "cells": 6, "density": {"method": "The volume that VASP's r²SCAN+rVV10 gave after the learned potential's quench.", "known_error": "It was 4% from the measured density (root mean square) in 45 oxide glasses and dense films.", "g_per_cm3": 4.71}, "thermal_conductivity": {"method": "Calculated by the harmonic theory of Allen and Feldman, in r²SCAN+rVV10 without spin, by our plane-wave PAW DFT code. That relaxed each cell's atoms again at its volume, to 0.003 eV/Å, and found its force constants by perturbation theory, at 500 eV and Γ. They were interpolated to 4×4×4 wavevectors, with the long-ranged forces of the Born charges. A mode's diffusivity sums its couplings to the others by the heat flux, and we gave that sum's delta function a Gaussian's standard deviation of 1.1 to 1.2 meV, which is four spacings of the lower half of the modes. The modes have Bose–Einstein statistics, and the structure is frozen at every temperature. Anharmonicity, the long free paths of sound waves, any electrons' heat and a film's interfaces are left out.", "known_error": "It usually reads low, and it failed its check on films. For about 55 bulk oxide glasses at room temperature, it gave a median 0.8 of the measured value, and 0.65 to 1.1 for eight in ten. About a quarter of those were measured as diffusivities, which we multiplied by our own heat capacities. For 19 oxide and nitride films the median was 0.8 too, but that range was 0.5 to 1.6, and it predicted the changes between one laboratory's films no better than assuming none. In–Zn and In–Ga–Zn oxides read 0.45 to 0.75, and no oxide of Hf or Zr could be checked. Other temperatures are nearly unchecked, and the cold values can be much lower still, as Si₃N₄'s was at 100 K.", "numerical_tests": "In tests on three to fourteen oxide cells each, other k-points, a higher cutoff or HSE06 moved the value at 300 K by under 2%. Twice the atoms moved Al₂O₃'s by 2%, and SiO₂'s by −1 ± 8%. VASP's force constants, with our own sum, agreed within 3% in two cells.", "cautions": ["Some of these results are doubtful; see the notes after them."], "at_300_k_w_per_m_k": 0.87, "its_standard_error_over_the_cells": 0.02, "by_cell_at_300_k_w_per_m_k": {"1": 0.815, "2": 0.894, "3": 0.839, "4": 0.888, "5": 0.822, "6": 0.963}, "thermal_diffusivity_at_300_k_mm2_per_s": 0.372, "by_temperature_w_per_m_k": {"100 K": 0.418, "150 K": 0.591, "200 K": 0.715, "250 K": 0.805, "300 K": 0.87, "400 K": 0.956, "500 K": 1.01, "600 K": 1.04}, "notes_on_the_results": {"cautions": ["In cells 2, 3 and 6, some interpolated modes away from Γ are imaginary, and are left out.", "In cells 2 and 6, halving or doubling the Gaussian changes the value at 100 K by 11 to 14%."]}}, "minimum_thermal_conductivity": {"method": "Cahill and Pohl's formula, for comparison, with the speeds of sound from Voigt's averages of VASP's r²SCAN+rVV10 elastic constants. For those a learned potential proposed how the ions follow a strain.", "known_error": "For about 75 oxides and nitrides, the value at 300 K was a median 1.0 times the measured one, and 0.7 to 1.6 for eight in ten. Such cells' Young's moduli average about a fifth under the measured ones, so the speeds are probably a tenth low.", "longitudinal_and_transverse_speeds_km_per_s": [4.89, 2.66], "at_300_k_w_per_m_k": 0.93, "at_high_temperature_w_per_m_k": 1.0}, "thermodynamics": {"method": "Our harmonic sums over the same r²SCAN+rVV10 modes of our DFT code, at constant volume.", "known_error": "They weren't checked against measurements. They leave out anharmonicity, expansion, the glass transition and the configurational entropy.", "heat_capacity_j_per_g_k": {"100 K": 0.195, "150 K": 0.302, "200 K": 0.386, "250 K": 0.449, "300 K": 0.497, "400 K": 0.56, "500 K": 0.598, "600 K": 0.621}, "vibrational_entropy_at_300_k_j_per_k_and_mole_of_atoms": 18.5, "zero_point_energy_mev_per_atom": 74.5}, "vibrations": {"method": "Our sums over the same harmonic r²SCAN+rVV10 modes and Allen–Feldman diffusivities of our DFT code, with the cells pooled. A participation ratio is 1 where all atoms share a mode's energy equally.", "known_error": "They weren't checked against measurements. In four cells of various glasses, VASP's wavenumbers agreed within about 5 cm⁻¹ (root mean square). So small a cell describes the lowest band poorly, and overstates a localised mode's participation ratio.", "columns": ["per cent of the modes", "their mean diffusivity in mm²/s", "per cent of the conductivity at 300 K", "their mean participation ratio at Γ", "per cent of the infrared intensity at Γ, by the Born charges of every cell"], "by_wavenumber_per_cm": {"0 to 100": [7.8, 0.626, 17.9, 0.23, 0.6], "100 to 200": [15.8, 0.426, 23.9, 0.42, 4.0], "200 to 300": [17.7, 0.383, 22.4, 0.45, 13.2], "300 to 400": [15.5, 0.326, 14.9, 0.42, 14.8], "400 to 500": [12.2, 0.26, 8.2, 0.34, 15.2], "500 to 600": [9.6, 0.244, 5.0, 0.29, 18.4], "600 to 700": [7.6, 0.249, 3.3, 0.24, 17.7], "700 to 800": [4.7, 0.296, 1.9, 0.23, 8.5], "800 to 900": [4.2, 0.341, 1.6, 0.23, 5.1], "900 to 1000": [3.9, 0.248, 0.8, 0.15, 2.2], "1000 to 1100": [0.9, 0.03, 0.0, 0.04, 0.3]}}, "dielectric_response": {"method": "Perturbation theory in r²SCAN+rVV10 by our DFT code, on a shifted 2×2×2 mesh, with the ions' part from the harmonic modes at Γ. One soft mode can dominate that part in a cell, so these are medians over every cell.", "known_error": "These weren't themselves checked against measurements. In 356 oxide cells both constants were a median 2% above those of a method in VASP, whose static constant erred by about 25% against measured oxides. That one was 1.6 to 1.8 times too high for five of nine films with much La or Zr, and only 0.4 to 0.6 of the four highest measured constants, those of Nb₂O₅, SrTa₂O₆, LaLuO₃ and a bismuth borate.", "electronic_dielectric_constant": 4.97, "static_dielectric_constant": 25.3, "mean_born_charges_e": {"Nb": 6.36, "O": -2.51, "Ti": 5.38, "W": 6.37}}, "run_times": ["r²SCAN+rVV10 relaxation, perturbation theory with a field and Allen–Feldman sums in our DFT code, 6 runs (98 to 102 atoms): 522 to 710 s each on 16 vCPUs (AMD EPYC, Intel Xeon)."]}